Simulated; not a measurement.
{"formula": "Zn3Al4Cr2O12", "space_group": "C2/m", "property": "band gap and magnetic moments under pressure", "method": {"name": "r²SCAN+U (U = 1 eV on Cr), from cells of slightly less and more volume with the shape and atoms relaxed, at 0 K", "program": "dft", "known_error": "In our tests of r²SCAN on nine mostly stiff crystals without moments, the gap's dE/d ln V was on average 1.0 eV from the measured one and its dE/dP 7 meV per GPa, though a soft crystal's error per GPa can be many times that, and those tests say nothing of a magnet's slopes."}, "notes": ["The remaining notes are on the crystal's structure and ground state.", "In our tests on oxides, the gap in r²SCAN with a U missed measured ones by 0.5 eV on average, and was about as often too wide as too narrow.", "r²SCAN+U can choose the wrong magnetic order, or give one to a crystal that really has none."], "structure": {"cell": {"a": 19.147, "b": 5.739, "c": 8.178, "beta": 114.7}, "sites": [["Zn", "4i", 0.0836, 0, 0.7117], ["Zn", "4i", 0.2488, 0, 0.6237], ["Zn", "4i", 0.4167, 0, 0.0422], ["Al", "4e", 0.25, 0.25, 0], ["Al", "4i", 0.1669, 0, 0.1654], ["Al", "8j", 0.0846, 0.2493, 0.3321], ["Cr", "2a", 0, 0, 0], ["Cr", "2d", 0, 0.5, 0.5], ["Cr", "4i", 0.3328, 0, 0.3338], ["O", "4i", 0.0114, 0, 0.2527], ["O", "4i", 0.1584, 0, 0.3916], ["O", "4i", 0.176, 0, 0.9396], ["O", "4i", 0.3226, 0, 0.0816], ["O", "4i", 0.3434, 0, 0.5864], ["O", "4i", 0.4891, 0, 0.7328], ["O", "8j", 0.0838, 0.2668, 0.5636], ["O", "8j", 0.0865, 0.2248, 0.1015], ["O", "8j", 0.247, 0.2262, 0.2296]], "relaxed_in": "r²SCAN+U (U = 1 eV on Cr)", "starting_structure": "a calculated one from the Materials Project"}, "values": {"gap_slope_with_pressure_meV_per_GPa": 9.2, "gap_slope_with_log_volume_eV": -1.92, "least_direct_gap_slope_with_log_volume_eV": null, "log_moment_slope_with_log_volume": 0.15, "hydrostatic_bulk_modulus_GPa": 207}, "ground_state": {"method": "r²SCAN+U", "program": "dft", "energy_above_hull_meV_per_atom": 2, "band_gap_eV": 3.69, "magnetic_order": "ferrimagnetic"}, "notes_on_the_results": {"notes": ["With 2% less and more volume (steps of 0.02 in ln V), and the shape and atoms relaxed, in the same magnetic order, the pressure changes by +4.32 and −3.97 GPa, which is a bulk modulus of 207 GPa. Each 1% of volume changes a by 0.34%, b by 0.36% and c by 0.32%, and the angles too.", "The r²SCAN+U gap changes by +38 meV when squeezed and by −39 meV when stretched, so dE/d ln V is −1.92 eV and dE/dP is 9.2 meV per GPa.", "The least direct gap is given no slope, since the cell folds the bands of a smaller one.", "The integral of the spin density's size, which is 0.30 μB per atom, changes by −0.30% when squeezed and by +0.31% when stretched, so d ln m/d ln V is 0.15.", "The remaining notes are on the crystal's structure and ground state.", "Its opposed Cr moments are equal, as in an antiferromagnet, and it counts as ferrimagnetic only because no symmetry relates their sites."]}, "run_times": {"this_property": ["r²SCAN+U relaxation in a fixed cell, 7 runs (42 atoms, 120 k-points, spin-polarised): from 45 s (2 steps) to 1.7 min (4 steps) on 16 vCPUs (AMD EPYC), summing to 9.3 min.", "r²SCAN+U single point with band energies, 3 runs (42 atoms, 120 k-points, bands at 34 k-points, spin-polarised): 36 to 47 s each on 16 vCPUs (AMD EPYC), summing to 2.1 min.", "Together these used 3.1 vCPU-hours."]}}